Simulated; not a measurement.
{"formula": "BaIr2Zn2", "space_group": "I4/mmm", "property": "plasma frequency and Fermi velocity", "method": {"name": "r²SCAN", "program": "The DFT code and BoltzTraP2 26.3.1", "known_error": "In our tests on 28 metals, its plasma frequencies missed the measured ones by 13% in the median and were mostly too high, most of all in the magnets Fe and FeSn, at 1.7 and 2.6 times the measured."}, "notes": ["BoltzTraP2 interpolated the bands from 1224 irreducible k-points. The sums over the Fermi surface are at 300 K, without spin–orbit coupling. The plasma frequency is Drude's, unscreened. All electrons are taken to have one mean free path λ, which isn't calculated. Correlations that make electrons heavier are left out."], "values": {"plasma_frequency_eV": 2.32, "rms_fermi_velocity_1e5_m_per_s": 4.57, "resistivity_times_mean_free_path_1e-16_ohm_m2": 44.6, "lowest_plasma_frequency_eV": 1.87, "highest_plasma_frequency_eV": 3.03, "resistivity_times_mean_free_path_along_best_axis_1e-16_ohm_m2": 26.6, "resistivity_times_mean_free_path_along_worst_axis_1e-16_ohm_m2": 67.4}, "structure": {"cell": {"a": 4.43, "c": 10.244}, "sites": [["Ba", "2a", 0, 0, 0], ["Ir", "4e", 0, 0, 0.3815], ["Zn", "4d", 0, 0.5, 0.25]], "relaxed_in": "r²SCAN", "starting_structure": "a calculated one from the Open Quantum Materials Database"}, "ground_state": {"method": "r²SCAN", "program": "dft", "energy_above_hull_meV_per_atom": 98, "magnetic_order": "none"}, "notes_on_the_results": {"notes": ["The plasma frequency is 1.87 eV in the ab plane and 3.03 along c, with a root mean square of 2.32. On their own k-mesh, these sums have 0.20 states per eV and atom at the Fermi level.", "The resistivity times λ is 67.4 × 10⁻¹⁶ Ω m² in the ab plane and 26.6 along c, with a harmonic mean of 44.6."]}, "run_times": {"this_property": ["r²SCAN single point with band energies, 5 runs (5 atoms, 512 k-points): from 21 s (bands at 89 k-points) to 42 s (bands at 320 k-points) on 4 vCPUs (Intel Xeon), summing to 2.6 min.", "r²SCAN single point with band energies, 2 runs (5 atoms, 512 k-points): 8 s (bands at 444 k-points) and 12 s (bands at 1,224 k-points) on 16 vCPUs (Intel Xeon).", "BoltzTraP2, band interpolation and Boltzmann transport, 4 runs (5 atoms, 5 bands): from 4 s (180 irreducible k-points) to 13 s (1,224 irreducible k-points) on 4 vCPUs (AMD EPYC), summing to 28 s.", "Together these used 18 vCPU-minutes."]}}